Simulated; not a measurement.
{"formula": "Ca5MnO6", "space_group": "C2/m", "property": "Bader charges", "method": {"name": "r²SCAN+U (U = 1.7 eV on Mn), with Bader's analysis of the density", "program": "our DFT code", "known_error": "In our tests on over 100 crystals, our DFT code's and VASP's mean charges of an element differed by 0.01 e in the median, and by about 0.3 e at most, in perchlorates, where our DFT code's match a calculation with all the electrons."}, "notes": ["A Bader charge is not an oxidation state: in a salt it's usually smaller, and in an alloy it also counts how the atoms share the space.", "Our own script averages the atoms' charges, and gives any maximum of the density on a bond between two like atoms of a non-metal or metalloid to those atoms.", "The remaining notes are on the crystal's structure and ground state.", "In our tests on oxides of divalent Mn or Ni, the gap in r²SCAN with a U was mostly too narrow, by up to 1.8 eV.", "r²SCAN+U can choose the wrong magnetic order, or give one to a crystal that really has none."], "caution": "The crystal's structure or ground state is in some doubt; see the notes after the results.", "values": {"mean_charges_e": {"Ca": 1.52, "Mn": 1.44, "O": -1.51}, "mean_basin_volumes_Å3": {"Ca": 11.4, "Mn": 11.1, "O": 15.2}}, "structure": {"cell": {"a": 5.801, "b": 10.053, "c": 5.796, "beta": 109.44}, "sites": [["Ca", "2a", 0, 0, 0], ["Ca", "4g", 0, 0.3353, 0], ["Ca", "4h", 0, 0.167, 0.5], ["Mn", "2d", 0, 0.5, 0.5], ["O", "4i", 0.2557, 0, 0.745], ["O", "8j", 0.2459, 0.3367, 0.7474]], "relaxed_in": "r²SCAN+U (U = 1.7 eV on Mn)", "starting_structure": "a calculated one from the Alexandria database"}, "ground_state": {"method": "r²SCAN+U", "program": "our DFT code", "energy_above_hull_meV_per_atom": 15, "magnetic_order": "antiferromagnetic", "kind_of_order_is_decided_in_this_method": false}, "notes_on_the_results": {"notes": ["The remaining notes are on the crystal's structure and ground state.", "The magnetic order is undecided, since the lowest states are too close to rank with confidence.", "The gap depends on the order: in r²SCAN+U and on the same k-points, another state, with a net moment of 5.0 μB per formula unit, has a gap that is 0.36 eV narrower."]}, "run_times": {"this_property": ["Our DFT code, r²SCAN+U single point with Bader charges (24 atoms, 147 k-points, spin-polarised): 43 s on 16 vCPUs (Intel Xeon)."]}}